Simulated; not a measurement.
{"formula": "LaRhAs", "space_group": "I4_1md", "property": "electron–phonon coupling and superconductivity", "method": {"name": "Harmonic phonons and their coupling to the electrons by linear response in r²SCAN, without spin–orbit coupling, and then the isotropic Eliashberg equations, with an assumed μ* of 0.13, the conventional value (arXiv:cond-mat/9604124), which we take at the phonons' root mean square energy", "program": "dft", "known_error": "In our tests on 39 superconductors it gave 0.3 to 5.5 times the measured transition temperature, and typically 1.3 times, on 20 its λ was typically 1.5 times the value inferred from experiment, and a few metals that hardly superconduct, or don't, got transitions of up to 12 K."}, "notes": ["The mesh of phonons stands for a supercell 12 Å wide. The electrons' smearing of 0.4 eV, with which the phonons were calculated, can hide a weak charge-density wave. For the sums over the Fermi surface, the phonons and their coupling were interpolated onto a much denser mesh.", "Our own script gets the gap at 0 K, which is Δ and not 2Δ, from the isotropic transition by Mitrović's fit, the coherence length from that gap, and the penetration depth from λ and the plasma energy, as means over directions for a crystal without defects."], "structure": {"cell": {"a": 4.201, "c": 14.978}, "sites": [["La", "4a", 0, 0, 0], ["Rh", "4a", 0, 0, 0.4156], ["As", "4a", 0, 0, 0.5806]], "relaxed_in": "r²SCAN", "starting_structure": "a measured one from the Crystallography Open Database"}, "values": {"electron_phonon_coupling_lambda": 0.6, "lambda_by_the_element_that_moves": {"La": 0.23, "Rh": 0.21, "As": 0.16}, "three_lowest_branches_share_of_lambda_percent": 30, "most_strongly_coupled_share_of_the_zone_that_gives_half_of_lambda_percent": 43, "superconducting_temperature_K": 1.9, "superconducting_temperature_at_other_mu_star_K": {"0.10": 2.8, "0.16": 1.2}, "superconducting_temperature_anisotropic_K": 1.9, "superconducting_temperature_by_mcmillans_formula_K": 2.1, "superconducting_temperature_by_allen_and_dynes_formula_K": 2.2, "superconducting_gap_meV": 0.29, "gap_spread_percent": 26, "london_penetration_depth_nm": 82, "coherence_length_nm": 180, "sommerfeld_coefficient_with_phonon_enhancement_mJ_per_K2_per_mol_of_formula_units": 5.5, "states_of_both_spins_at_fermi_level_per_eV_per_atom": 0.48, "plasma_energy_eV": 3.0, "root_mean_square_fermi_speed_1e6_m_per_s": 0.4, "coupling_weighted_logarithmic_mean_phonon_energy_meV": 11, "coupling_weighted_root_mean_square_phonon_energy_meV": 14, "lambda_times_mean_square_phonon_energy_meV2": 110, "phonon_energy_below_which_half_of_lambda_lies_meV": 11, "highest_phonon_energy_meV": 30}, "ground_state": {"method": "r²SCAN", "program": "dft", "energy_above_hull_meV_per_atom": 0, "magnetic_order": "none"}, "notes_on_the_results": {"notes": ["The anisotropic transition temperature is from equations that let the gap vary over the Fermi surface, and follow the density of states away from the Fermi level. At a quarter of that temperature, the middle 90% of the states at the Fermi level have gaps of 0.25 to 0.32 meV, a spread of 26% of their mean.", "With an eighth of the points on the mesh for the Fermi surface, λ comes out within 1%, and the transition within 0.1 K. The full mesh's density of states is within 3% of the converged one. The phonons' own mesh wasn't refined. The phonons were calculated directly at none of the wavevectors that would double the primitive cell, so an instability there could be missed."]}, "run_times": {"this_property": ["r²SCAN single point, 2 runs (6 atoms): 7 s (64 k-points) and 18 s (800 k-points) on 4 vCPUs (AMD EPYC).", "r²SCAN relaxation (6 atoms, 400 k-points, 4 steps): 16 s on 4 vCPUs (AMD EPYC).", "r²SCAN DFPT electron–phonon coupling with its ground state, Boltzmann resistivity and Eliashberg equations (6 atoms, 243 k-points, 9-point q-mesh, 4,608-point fine k- and q-mesh): 25 min on 16 vCPUs (AMD EPYC).", "Together these used 6.6 vCPU-hours."]}}